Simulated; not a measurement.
{"material": "amorphous SiO₂/largely crystalline HfO₂ with an oxide layer of 75% Ti and 25% In", "family": "dipole layers between amorphous silica and largely crystalline hafnia", "design": {"dopant": "In", "codopant": "Ti", "share": 75}, "added_cations_1e14_per_cm2": {"In": 1.81, "Ti": 5.44}, "method": "Learned potentials made this structure. NEP89 quenched the two films, and PET-MAD relaxed them, and then, with every mass set to 25 u, melted the middle of the stack at 5000 K, held it at 3200 K for 4.5 ps, cooled it to 1400 K in 9 ps and then to 100 K, and relaxed it. r²SCAN at 500 eV (PAW, Γ point, dipole correction) then relaxed it for up to 12 steps, towards 0.12 eV/Å. Atoms tagged 0 stayed where the potentials put them, and those tagged 2 moved as one body. The undoped stacks' and crystalline oxides' values were calculated beforehand in the DFT code, with the same PAW files. A threshold shift is the vacuum step of a blank, which is the same stack with a layer of HfO₂, less this stack's.", "check_against_measurements": "This method missed its check: for six elements, differences between mean shifts were 0.32 V off, where 0.25 was allowed and predicting no change gives 0.44. That supports a large change's direction, and not its size. The other quantities are unchecked. No measured shift was compared for In. Measured with Ti alone, in other stacks: about +0.25 V for 1 nm of its oxide (Maeng et al., Applied Physics Letters 96, 082905, 2010).", "limits": "There is no silicon channel, gate metal or fixed charge, and the layer was put at the interface by hand. The potentials have no explicit long-range electrostatics. PET-MAD's energies favour large dipoles more than r²SCAN's do, so it probably exaggerates differences between layers. The slab's free faces can set its gap. The melt's height is fixed by an assumed volume for each oxide, which the added thickness mostly repeats.", "note": "This is one small glass. Its step scatters from glass to glass by 0.6 to 1.2 V, depending on the layer, so only the mean of many is a prediction. A state's shares are as the DFT code divides it among the atoms, and another division would give other shares.", "zero_of_the_shifts": "The blank only adds HfO₂ to HfO₂, which should shift nothing, yet its vacuum step lies 0.26 ± 0.05 V from that of the stack with no layer, for an unknown cause. So the zero of these shifts is unsure by about that much, and those from the blank were mostly more negative than the measured ones. This layer's mean shift is negative from the blank and positive from the stack with no layer, so the calculation doesn't show which way it moves a threshold.", "threshold_shift_of_all_cells_V": {"mean": -0.133, "standard_error": 0.06, "cells": 127, "mean_from_the_stack_with_no_layer": 0.128}, "r2SCAN": {"vacuum_step_hafnia_less_silica_eV": -1.997, "slab_gap_eV": 3.218, "highest_filled_state_shares": {"O": 0.95, "Si": 0.01, "Hf": 0.01, "Ti": 0.03, "In": 0.01}, "lowest_empty_state_shares": {"O": 0.19, "Si": 0.01, "Hf": 0.05, "Ti": 0.75, "In": 0.0}, "threshold_shift_V": 0.453, "largest_force_left_eV_per_angstrom": 0.266, "dopants": {"In": {"effective_coordination_number": 4.79, "oxygen_bond_angstrom": 2.14, "share_of_its_oxygens_on_Si": 0.1, "share_of_its_oxygens_on_Hf": 0.7}, "Ti": {"effective_coordination_number": 4.04, "oxygen_bond_angstrom": 1.856, "share_of_its_oxygens_on_Si": 0.26, "share_of_its_oxygens_on_Hf": 0.61}}, "Si_O_Si_bridges": 43, "oxygens_on_one_Si": 11, "O_O_bonds": 0}, "structure_from_the_learned_potentials": {"cell_angstrom": [10.5, 10.5, 29.0], "elements": "O Si Si Si O O O Si O O O O O O O Si O O Si Si O O Si O O Si O O Si O Si O Si O Si O O O Si O O O O O Si Si O O O Si O O O O Si O O Si O O O O O Si O Si O Si Si Si O O O O O Hf O Hf O O Hf Hf Hf Hf Hf O O O Hf O O O O Hf O Hf O O O O O O O O O O O O O Hf O Hf Hf O Hf Hf O O O O Hf Hf O O O Hf O O Hf O Hf Hf Hf O O O Hf O O O O Hf O O O Ti O O O O Ti O O O Ti O In O Ti Ti In O O Ti O O O", "tags": "11101010011010101100010010001110100001111110111101101010100001010011101011112111111121212122222122121222122212212221111121112221112222112212212111111111111111111111111", "positions_angstrom": [[3.042, 8.11, 18.27], [5.59, 9.295, 10.111], [2.745, 8.49, 10.779], [6.634, 8.382, 7.517], [0.105, 0.786, 11.908], [3.826, 2.789, 8.832], [5.537, 0.411, 10.252], [9.465, 2.589, 8.285], [0.504, 2.255, 7.821], [6.206, 7.902, 14.667], [1.369, 8.194, 9.977], [0.215, 10.23, 7.779], [4.676, 4.077, 10.847], [9.564, 5.928, 6.098], [4.084, 8.716, 9.836], [0.152, 10.073, 6.143], [6.031, 8.74, 11.581], [6.783, 2.624, 10.398], [8.408, 1.641, 5.848], [4.251, 2.934, 7.292], [5.741, 6.997, 7.519], [2.527, 9.844, 11.677], [5.97, 5.375, 7.44], [7.142, 5.053, 6.376], [7.01, 4.881, 11.533], [5.689, 0.572, 6.11], [8.088, 7.968, 6.974], [10.138, 7.206, 8.408], [9.538, 0.584, 10.69], [9.431, 7.279, 10.948], [6.212, 4.132, 10.361], [8.391, 1.663, 7.483], [3.303, 3.414, 10.287], [6.766, 9.087, 8.959], [2.854, 0.858, 6.156], [1.548, 0.157, 5.484], [4.211, 0.313, 5.44], [1.399, 0.763, 9.943], [9.741, 6.702, 12.436], [2.009, 1.211, 13.364], [0.692, 6.051, 12.244], [9.658, 9.62, 9.972], [7.595, 3.18, 13.692], [4.683, 4.481, 6.993], [10.255, 8.112, 9.794], [2.179, 5.655, 11.743], [2.684, 4.658, 12.905], [9.444, 1.969, 9.789], [3.076, 2.492, 6.231], [1.772, 0.845, 11.601], [8.784, 5.583, 13.103], [6.43, 4.784, 8.876], [9.677, 7.94, 13.513], [9.149, 4.119, 7.888], [5.557, 6.41, 14.966], [2.651, 0.53, 7.766], [2.99, 7.08, 11.601], [9.586, 7.378, 6.875], [9.504, 0.503, 5.45], [8.792, 3.213, 5.449], [6.974, 1.133, 5.26], [2.704, 2.281, 11.332], [6.045, 9.573, 6.604], [9.205, 9.023, 14.596], [5.433, 1.809, 7.147], [8.686, 4.574, 6.395], [1.493, 2.856, 19.939], [6.61, 1.227, 11.154], [7.43, 4.69, 13.094], [1.196, 0.878, 8.4], [10.245, 10.225, 14.746], [10.424, 8.464, 5.977], [8.658, 2.853, 19.966], [1.608, 5.413, 20.014], [5.181, 0.013, 19.784], [8.887, 6.856, 17.76], [10.284, 1.412, 21.925], [4.864, 7.049, 18.222], [6.996, 0.069, 17.84], [0.067, 5.696, 18.225], [6.767, 9.316, 16.291], [10.336, 4.218, 19.585], [10.26, 9.491, 19.601], [6.903, 9.341, 19.623], [6.784, 5.192, 23.314], [0.001, 8.099, 18.112], [5.035, 9.144, 23.678], [4.953, 2.9, 20.122], [5.035, 7.776, 22.208], [5.246, 5.35, 19.399], [3.279, 3.941, 21.728], [6.783, 6.659, 21.919], [10.287, 3.941, 21.731], [10.283, 5.19, 23.317], [3.282, 1.412, 21.923], [8.539, 1.547, 18.204], [5.031, 3.894, 23.678], [1.536, 9.14, 23.68], [5.499, 5.844, 16.517], [10.283, 6.66, 21.924], [4.855, 8.691, 16.709], [1.536, 3.893, 23.69], [1.533, 1.083, 23.74], [8.533, 1.086, 23.739], [8.315, 1.657, 16.054], [8.53, 6.338, 23.737], [6.791, 3.939, 21.731], [5.035, 1.084, 23.732], [5.072, 8.027, 20.007], [5.034, 2.525, 22.207], [6.791, 9.188, 21.725], [1.561, 1.54, 18.239], [1.533, 7.775, 22.205], [1.532, 6.337, 23.738], [8.534, 7.777, 22.206], [3.345, 4.275, 19.622], [6.742, 2.754, 18.136], [3.313, 0.488, 18.099], [9.066, 5.607, 16.202], [10.345, 3.138, 17.787], [10.284, 10.437, 23.311], [3.323, 9.581, 19.628], [1.455, 8.042, 20.151], [8.282, 5.344, 19.117], [3.285, 6.661, 21.923], [6.786, 10.44, 23.31], [10.286, 9.189, 21.724], [8.491, 0.148, 19.799], [6.809, 4.1, 19.633], [8.595, 8.086, 20.032], [1.533, 2.528, 22.214], [8.536, 2.529, 22.212], [3.283, 10.436, 23.31], [8.539, 3.895, 23.689], [1.539, 0.086, 19.796], [1.996, 9.054, 15.6], [3.282, 5.189, 23.315], [6.787, 1.411, 21.92], [6.924, 7.887, 17.984], [5.035, 6.337, 23.74], [8.537, 9.143, 23.681], [5.891, 9.632, 13.306], [3.283, 9.188, 21.723], [6.015, 0.49, 15.282], [1.592, 1.349, 16.186], [1.544, 6.867, 18.719], [6.077, 1.072, 12.708], [6.24, 5.365, 13.984], [0.601, 3.558, 14.695], [3.914, 6.637, 14.822], [2.17, 3.152, 13.821], [1.492, 5.519, 16.164], [10.274, 0.492, 18.087], [2.269, 4.71, 10.368], [3.612, 8.443, 15.309], [3.287, 3.133, 17.942], [5.016, 1.604, 18.372], [7.848, 9.901, 14.158], [0.047, 4.524, 16.222], [1.464, 0.205, 14.906], [3.408, 4.722, 16.291], [3.18, 5.773, 18.136], [8.659, 8.432, 16.044], [7.436, 1.493, 14.569], [3.488, 3.203, 14.977], [8.05, 0.519, 11.337], [4.04, 9.484, 13.945]]}, "structure_after_r2SCAN": {"cell_angstrom": [10.5, 10.5, 29.0], "elements": "O Si Si Si O O O Si O O O O O O O Si O O Si Si O O Si O O Si O O Si O Si O Si O Si O O O Si O O O O O Si Si O O O Si O O O O Si O O Si O O O O O Si O Si O Si Si Si O O O O O Hf O Hf O O Hf Hf Hf Hf Hf O O O Hf O O O O Hf O Hf O O O O O O O O O O O O O Hf O Hf Hf O Hf Hf O O O O Hf Hf O O O Hf O O Hf O Hf Hf Hf O O O Hf O O O O Hf O O O Ti O O O O Ti O O O Ti O In O Ti Ti In O O Ti O O O", "tags": "11101010011010101100010010001110100001111110111101101010100001010011101011112111111121212122222122121222122212212221111121112221112222112212212111111111111111111111111", "positions_angstrom": [[3.882, 8.224, 17.887], [5.63, 9.411, 10.107], [2.83, 8.586, 10.697], [6.634, 8.382, 7.517], [0.208, 0.868, 11.927], [3.826, 2.789, 8.832], [5.655, 0.532, 10.141], [9.465, 2.589, 8.285], [0.504, 2.255, 7.821], [6.782, 8.13, 14.486], [1.466, 8.254, 9.887], [0.215, 10.23, 7.779], [4.85, 3.977, 10.879], [9.564, 5.928, 6.098], [4.146, 8.842, 9.751], [0.152, 10.073, 6.143], [5.99, 8.984, 11.649], [7.003, 2.673, 10.33], [8.408, 1.641, 5.848], [4.251, 2.934, 7.292], [5.741, 6.997, 7.519], [2.621, 9.902, 11.636], [5.97, 5.375, 7.44], [7.142, 5.053, 6.376], [7.221, 4.937, 11.449], [5.689, 0.572, 6.11], [8.088, 7.968, 6.974], [10.138, 7.206, 8.408], [9.632, 0.618, 10.715], [9.57, 7.28, 10.888], [6.36, 4.144, 10.352], [8.391, 1.663, 7.483], [3.432, 3.491, 10.253], [6.766, 9.087, 8.959], [2.854, 0.858, 6.156], [1.548, 0.157, 5.484], [4.211, 0.313, 5.44], [1.467, 0.819, 9.94], [10.02, 6.741, 12.333], [2.36, 1.242, 13.222], [0.89, 5.964, 12.083], [9.754, 9.651, 10.009], [7.968, 3.282, 13.557], [4.683, 4.481, 6.993], [10.347, 8.151, 9.746], [2.42, 5.755, 11.638], [3.051, 4.841, 12.799], [9.506, 1.976, 9.791], [3.076, 2.492, 6.231], [1.871, 0.916, 11.576], [9.008, 5.733, 13.066], [6.43, 4.784, 8.876], [10.218, 8.036, 13.301], [9.149, 4.119, 7.888], [6.218, 6.648, 14.908], [2.651, 0.53, 7.766], [3.134, 7.216, 11.54], [9.586, 7.378, 6.875], [9.504, 0.503, 5.45], [8.792, 3.213, 5.449], [6.974, 1.133, 5.26], [2.703, 2.457, 11.317], [6.045, 9.573, 6.604], [9.88, 9.16, 14.382], [5.433, 1.809, 7.147], [8.686, 4.574, 6.395], [2.407, 3.008, 19.681], [6.722, 1.299, 11.086], [7.705, 4.788, 12.988], [1.196, 0.878, 8.4], [11.031, 10.237, 14.542], [10.424, 8.464, 5.977], [9.561, 3.024, 19.758], [2.548, 5.55, 19.786], [6.082, 0.176, 19.543], [9.73, 7.019, 17.556], [11.216, 1.605, 21.686], [5.789, 7.142, 18.022], [7.928, 0.244, 17.624], [0.892, 5.888, 18.117], [7.598, 9.461, 16.124], [11.242, 4.357, 19.366], [11.174, 9.652, 19.36], [7.82, 9.527, 19.402], [7.716, 5.384, 23.074], [0.871, 8.251, 17.912], [5.967, 9.336, 23.439], [5.853, 3.025, 19.863], [5.967, 7.968, 21.968], [6.119, 5.487, 19.222], [4.211, 4.134, 21.488], [7.715, 6.852, 21.68], [11.219, 4.133, 21.491], [11.215, 5.382, 23.077], [4.214, 1.604, 21.683], [9.457, 1.716, 18.0], [5.963, 4.087, 23.439], [2.468, 9.333, 23.44], [6.601, 6.144, 16.398], [11.215, 6.852, 21.684], [5.769, 8.911, 16.725], [2.468, 4.086, 23.451], [2.465, 1.275, 23.501], [9.465, 1.279, 23.5], [9.163, 1.864, 15.836], [9.462, 6.531, 23.498], [7.723, 4.131, 21.491], [5.967, 1.277, 23.493], [5.917, 8.188, 19.778], [5.966, 2.718, 21.967], [7.723, 9.381, 21.485], [2.491, 1.649, 17.99], [2.465, 7.967, 21.966], [2.464, 6.529, 23.498], [9.466, 7.97, 21.966], [4.253, 4.391, 19.365], [7.66, 2.912, 17.903], [4.234, 0.586, 17.813], [9.831, 5.688, 16.064], [11.162, 3.266, 17.579], [11.216, 10.63, 23.071], [4.258, 9.696, 19.354], [2.442, 8.201, 19.894], [9.114, 5.52, 18.905], [4.217, 6.853, 21.684], [7.718, 10.633, 23.07], [11.218, 9.382, 21.484], [9.406, 0.324, 19.589], [7.709, 4.243, 19.398], [9.52, 8.268, 19.829], [2.465, 2.72, 21.975], [9.468, 2.722, 21.973], [4.215, 10.629, 23.07], [9.471, 4.087, 23.45], [2.487, 0.225, 19.537], [2.459, 9.028, 15.804], [4.214, 5.382, 23.075], [7.719, 1.604, 21.68], [7.84, 8.071, 17.848], [5.967, 6.529, 23.501], [9.469, 9.336, 23.441], [6.13, 9.899, 13.384], [4.215, 9.381, 21.483], [6.733, 0.701, 15.21], [2.415, 1.389, 15.963], [2.407, 6.968, 18.501], [6.139, 1.22, 12.61], [6.517, 5.478, 13.863], [1.118, 3.577, 14.426], [4.564, 6.83, 15.088], [2.677, 3.189, 13.532], [2.157, 5.48, 15.98], [11.175, 0.642, 17.882], [2.531, 4.866, 10.245], [4.119, 8.585, 15.738], [4.165, 3.229, 17.671], [5.945, 1.728, 18.076], [8.489, 10.063, 14.076], [0.705, 4.508, 15.958], [2.29, 0.142, 14.771], [4.058, 4.745, 16.004], [4.074, 5.864, 17.857], [9.422, 8.508, 15.833], [8.164, 1.636, 14.457], [4.052, 3.259, 14.64], [8.139, 0.55, 11.368], [4.36, 9.804, 14.341]]}, "run_times": ["melt and quench of 2 cells with the learned potential PET-MAD, 64 runs (167 atoms): 2,274 to 6,223 s each on 4 vCPUs (AMD EPYC, Intel Xeon).", "r²SCAN relaxation, 128 runs (167 atoms): 106 to 886 s each on 16 vCPUs (AMD EPYC, Intel Xeon).", "HSE06 single point, 4 runs (167 atoms): 436 to 831 s each on 16 vCPUs (AMD EPYC, Intel Xeon)."]}